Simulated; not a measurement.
{"formula": "Rh3Sb", "space_group": "P6_3/mmc", "property": "Mössbauer parameters", "of": {"nucleus": "121Sb"}, "method": {"name": "r²SCAN", "program": "dft", "known_error": "In our tests its isomer shifts missed 16 measured ones by 0.5 mm/s on average, and its quadrupole couplings missed 83 measured ones of various elements, three of them Sb's, by 10% in the median."}, "notes": ["The parameters are for atoms at rest. Velocities are for the γ ray of 37.13 keV. The coupling is eQVzz, for the ground level's tabulated quadrupole moment Q of −543 mb (Stone, IAEA, INDC(NDS)-0833, 2021).", "The isomer shift is against InSb, from the density at the nucleus by a straight line that is fitted to the measured shifts of 16 sites. In our tests that line put InSb itself at +0.47 mm/s, and not at zero. How well it ranks similar crystals hasn't been tested.", "Spin–orbit coupling is left out, which can move the gradients at and beside Sb. In our tests it moved some heavy elements' by next to nothing, and Bi's in Bi₂Se₃ by over half."], "caution": "The crystal's structure or ground state is in some doubt; see the notes after the results.", "structure": {"cell": {"a": 5.609, "c": 4.448}, "sites": [["Rh", "6h", 0.8364, 0.6728, 0.25], ["Sb", "2c", "1/3", "2/3", 0.25]], "relaxed_in": "r²SCAN", "starting_structure": "a calculated one from the Alexandria database"}, "values": {"sites": {"Sb": {"isomer_shift_mm_per_s": 2.5, "quadrupole_coupling_mm_per_s": 1.99, "Vzz_1e21_V_per_m2": -4.55, "asymmetry": 0, "Vzz_axis": "along c"}}}, "ground_state": {"method": "r²SCAN", "program": "dft", "energy_above_hull_meV_per_atom": 61, "magnetic_order": "none"}, "notes_on_the_results": {"notes": ["By Löwdin's projections, Sb's valence shell holds 1.52 s and 3.20 p electrons, of which the p orbital along the axis of Vzz holds 1.10 electrons, and the two across it 1.05 each on average. These counts move charge from anions to cations, so they compare only between sites with like neighbours, and to about 0.03 electron. In our tests an imbalance of under 0.2 electron followed the gradient poorly. In a few test crystals an s electron was worth about −19 mm/s of shift, and a p electron +1.", "The remaining notes are on the crystal's structure and ground state.", "Another structure of this formula, one from the Materials Project in space group Pm-3m, lies 52 meV per atom below the crystal."]}, "run_times": {"this_property": ["r²SCAN single point with electric field gradients (8 atoms, 4,050 k-points): 5 s on 16 vCPUs (AMD EPYC).", "r²SCAN single point with electric field gradients (8 atoms, 2,016 k-points): 44 s on 4 vCPUs (Intel Xeon).", "r²SCAN single point (8 atoms, 891 k-points): 25 s on 4 vCPUs (Intel Xeon).", "Together these used 5.9 vCPU-minutes."]}}